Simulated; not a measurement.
{"material": "amorphous SiO₂/largely crystalline HfO₂ with an oxide layer of 75% Zr and 25% Sr", "family": "dipole layers between amorphous silica and largely crystalline hafnia", "design": {"dopant": "Sr", "codopant": "Zr", "share": 75}, "added_cations_1e14_per_cm2": {"Sr": 1.81, "Zr": 5.44}, "method": "Learned potentials made this structure. NEP89 quenched the two films, and PET-MAD relaxed them, and then, with every mass set to 25 u, melted the middle of the stack at 5000 K, held it at 3200 K for 4.5 ps, cooled it to 1400 K in 9 ps and then to 100 K, and relaxed it. r²SCAN at 500 eV (PAW, Γ point, dipole correction) then relaxed it for up to 12 steps, towards 0.12 eV/Å. Atoms tagged 0 stayed where the potentials put them, and those tagged 2 moved as one body. The undoped stacks' and crystalline oxides' values were calculated beforehand in the DFT code, with the same PAW files. A threshold shift is the vacuum step of a blank, which is the same stack with a layer of HfO₂, less this stack's.", "check_against_measurements": "This method missed its check: for six elements, differences between mean shifts were 0.32 V off, where 0.25 was allowed and predicting no change gives 0.44. That supports a large change's direction, and not its size. The other quantities are unchecked. Measured with Sr alone, in other stacks: the most negative of five caps of unknown dose (Kirsch et al., Applied Physics Letters, 2008), whose shifts were 0.25 to 0.6 V in size (Sivasubramani et al., VLSI Symposium 2007). No measured shift was compared for Zr.", "limits": "There is no silicon channel, gate metal or fixed charge, and the layer was put at the interface by hand. The potentials have no explicit long-range electrostatics. PET-MAD's energies favour large dipoles more than r²SCAN's do, so it probably exaggerates differences between layers. The slab's free faces can set its gap. The melt's height is fixed by an assumed volume for each oxide, which the added thickness mostly repeats.", "note": "This is one small glass. Its step scatters from glass to glass by 0.6 to 1.2 V, depending on the layer, so only the mean of many is a prediction. A state's shares are as the DFT code divides it among the atoms, and another division would give other shares.", "zero_of_the_shifts": "The blank only adds HfO₂ to HfO₂, which should shift nothing, yet its vacuum step lies 0.26 ± 0.05 V from that of the stack with no layer, for an unknown cause. So the zero of these shifts is unsure by about that much, and those from the blank were mostly more negative than the measured ones.", "threshold_shift_of_all_cells_V": {"mean": -0.429, "standard_error": 0.064, "cells": 127, "mean_from_the_stack_with_no_layer": -0.161}, "r2SCAN": {"vacuum_step_hafnia_less_silica_eV": 0.067, "slab_gap_eV": 4.162, "highest_filled_state_shares": {"O": 0.95, "Si": 0.0, "Hf": 0.04, "Zr": 0.0, "Sr": 0.0}, "lowest_empty_state_shares": {"O": 0.47, "Si": 0.09, "Hf": 0.05, "Zr": 0.36, "Sr": 0.03}, "threshold_shift_V": -1.035, "largest_force_left_eV_per_angstrom": 0.192, "dopants": {"Sr": {"effective_coordination_number": 5.89, "oxygen_bond_angstrom": 2.563, "share_of_its_oxygens_on_Si": 0.73, "share_of_its_oxygens_on_Hf": 0.36}, "Zr": {"effective_coordination_number": 5.67, "oxygen_bond_angstrom": 2.108, "share_of_its_oxygens_on_Si": 0.34, "share_of_its_oxygens_on_Hf": 0.66}}, "Si_O_Si_bridges": 41, "oxygens_on_one_Si": 13, "O_O_bonds": 0}, "structure_from_the_learned_potentials": {"cell_angstrom": [10.5, 10.5, 29.0], "elements": "O O O Si O O Si O O Si Si Si O O Si Si O Si O Si O Si Si Si O O Si O Si O O O Si Si O O Si O O Si O O Si O O O O O O O O O O Si O Si Si O O Si O O O O O O O O Si O O O O Hf Hf O O O O O O O O Hf Hf O O Hf O O O Hf O O O O Hf Hf O O O O Hf O Hf O O O Hf O Hf Hf O O O O O Hf Hf Hf O O O Hf Hf O O Hf O Hf O O O Hf O Hf O O O O Hf O Hf O O O Zr O O O Zr O Zr O O Zr Sr O O Zr Zr O O O O Sr", "tags": "0110111100111100010000100000110111010111101111010000110011100111100010102121122122212112121111111122221112222122121112211221221112222211211222111111111111111111111111", "positions_angstrom": [[9.99, 1.163, 5.294], [6.391, 1.886, 10.405], [9.31, 9.377, 12.67], [6.334, 0.602, 7.084], [10.429, 8.435, 9.216], [9.879, 4.556, 12.087], [7.91, 2.457, 10.775], [0.978, 8.816, 11.428], [8.33, 4.993, 7.787], [7.31, 4.896, 9.051], [10.372, 1.696, 9.217], [4.215, 8.847, 9.644], [7.29, 10.228, 11.173], [0.416, 2.856, 10.166], [10.016, 8.405, 7.675], [2.273, 7.023, 6.904], [2.165, 5.665, 6.006], [7.674, 6.641, 11.561], [5.89, 4.426, 8.37], [10.462, 2.546, 6.083], [2.137, 4.033, 8.076], [7.879, 7.685, 5.861], [3.272, 4.434, 11.985], [8.198, 4.75, 6.17], [9.816, 9.944, 7.174], [5.176, 10.099, 6.532], [4.969, 8.501, 6.754], [7.59, 0.715, 6.066], [6.551, 2.924, 15.939], [7.195, 6.25, 10.036], [8.616, 7.689, 7.298], [4.663, 3.794, 12.495], [0.572, 4.083, 11.165], [10.286, 8.133, 12.298], [2.608, 6.528, 8.429], [7.991, 3.885, 10.068], [9.007, 10.452, 5.849], [1.868, 3.563, 12.089], [3.447, 4.887, 10.416], [6.407, 0.324, 9.947], [4.877, 10.31, 9.948], [3.49, 7.952, 6.31], [5.081, 8.341, 12.447], [9.216, 7.133, 11.544], [8.878, 1.487, 9.852], [5.282, 1.903, 15.633], [8.546, 9.016, 5.097], [8.039, 2.575, 12.372], [6.987, 0.029, 8.449], [0.841, 7.789, 6.953], [8.214, 6.169, 5.327], [1.482, 3.083, 5.723], [4.54, 7.943, 10.958], [7.733, 9.607, 12.604], [6.249, 7.796, 6.016], [5.566, 3.624, 6.972], [2.319, 5.171, 9.255], [7.243, 5.581, 12.691], [0.767, 0.38, 9.543], [2.477, 4.132, 6.491], [10.492, 2.224, 7.666], [4.38, 2.191, 18.764], [7.375, 10.385, 13.951], [2.628, 9.081, 9.416], [6.886, 8.09, 12.276], [5.664, 2.043, 7.284], [4.088, 3.887, 6.343], [4.992, 8.235, 8.343], [1.098, 9.34, 9.906], [6.736, 4.058, 5.923], [0.988, 5.318, 10.174], [9.41, 3.754, 5.74], [3.57, 0.345, 21.889], [8.725, 0.342, 19.783], [2.158, 5.601, 22.374], [7.816, 7.068, 18.02], [2.345, 9.094, 20.111], [8.779, 2.103, 23.854], [8.78, 9.099, 23.855], [2.358, 5.549, 20.21], [1.043, 0.352, 22.088], [6.294, 3.853, 22.089], [0.721, 9.102, 23.901], [6.154, 9.14, 18.533], [10.074, 0.351, 23.481], [4.937, 5.285, 19.852], [10.004, 0.511, 16.682], [2.159, 9.101, 22.374], [6.74, 3.852, 14.586], [8.78, 5.603, 23.856], [6.576, 9.009, 16.36], [0.66, 1.811, 17.511], [7.802, 2.104, 20.303], [9.083, 8.642, 15.674], [2.94, 4.313, 18.004], [4.86, 9.122, 20.132], [3.884, 7.283, 19.802], [7.61, 7.226, 16.041], [8.822, 7.346, 21.896], [3.529, 9.099, 23.847], [8.822, 0.347, 21.898], [0.72, 2.102, 23.902], [0.213, 7.405, 15.555], [7.586, 9.005, 20.189], [1.223, 5.562, 18.374], [6.295, 0.354, 22.088], [3.569, 3.849, 21.891], [1.041, 3.851, 22.086], [4.822, 7.351, 23.476], [10.06, 9.167, 19.478], [7.41, 9.102, 22.381], [2.157, 2.102, 22.373], [10.114, 1.711, 19.302], [5.968, 2.102, 23.902], [7.58, 5.822, 20.272], [10.483, 7.198, 17.854], [2.564, 7.295, 18.28], [4.822, 0.35, 23.474], [10.074, 3.851, 23.48], [3.552, 3.752, 19.836], [4.505, 10.106, 17.9], [1.044, 7.351, 22.088], [6.295, 7.353, 22.09], [9.255, 3.635, 19.695], [4.822, 3.851, 23.475], [5.969, 5.601, 23.903], [1.564, 8.701, 16.229], [3.938, 2.881, 16.856], [5.315, 7.275, 18.316], [7.409, 2.103, 22.38], [3.527, 2.1, 23.844], [3.529, 5.603, 23.845], [0.722, 5.6, 23.9], [10.074, 7.351, 23.48], [8.921, 6.007, 15.084], [9.054, 7.278, 19.688], [3.571, 7.347, 21.889], [2.445, 2.087, 20.329], [7.618, 0.089, 18.098], [8.819, 3.85, 21.898], [7.409, 5.602, 22.382], [5.969, 9.104, 23.902], [3.541, 0.313, 19.607], [2.046, 2.554, 16.087], [1.316, 5.698, 16.061], [5.87, 3.84, 17.129], [8.131, 0.012, 16.059], [7.882, 2.056, 16.021], [1.944, 0.426, 18.22], [0.297, 3.763, 18.141], [8.733, 4.25, 13.7], [5.913, 6.32, 15.658], [6.505, 5.406, 18.581], [8.06, 4.166, 18.321], [2.938, 5.406, 13.271], [1.233, 8.922, 18.279], [5.662, 1.593, 13.112], [4.74, 7.224, 13.529], [0.465, 7.481, 13.591], [1.779, 4.272, 14.786], [5.131, 5.278, 14.066], [10.418, 3.635, 14.544], [10.193, 5.592, 19.846], [3.873, 4.297, 15.335], [4.845, 9.803, 12.949], [4.127, 8.4, 15.935]]}, "structure_after_r2SCAN": {"cell_angstrom": [10.5, 10.5, 29.0], "elements": "O O O Si O O Si O O Si Si Si O O Si Si O Si O Si O Si Si Si O O Si O Si O O O Si Si O O Si O O Si O O Si O O O O O O O O O O Si O Si Si O O Si O O O O O O O O Si O O O O Hf Hf O O O O O O O O Hf Hf O O Hf O O O Hf O O O O Hf Hf O O O O Hf O Hf O O O Hf O Hf Hf O O O O O Hf Hf Hf O O O Hf Hf O O Hf O Hf O O O Hf O Hf O O O O Hf O Hf O O O Zr O O O Zr O Zr O O Zr Sr O O Zr Zr O O O O Sr", "tags": "0110111100111100010000100000110111010111101111010000110011100111100010102121122122212112121111111122221112222122121112211221221112222211211222111111111111111111111111", "positions_angstrom": [[9.99, 1.163, 5.294], [6.429, 1.786, 10.379], [9.413, 9.172, 12.541], [6.334, 0.602, 7.084], [10.434, 8.433, 9.208], [9.909, 4.419, 12.086], [7.95, 2.382, 10.692], [1.069, 8.689, 11.364], [8.33, 4.993, 7.787], [7.31, 4.896, 9.051], [10.432, 1.662, 9.198], [4.24, 8.764, 9.686], [7.406, 10.055, 11.013], [0.512, 2.793, 10.16], [10.016, 8.405, 7.675], [2.273, 7.023, 6.904], [2.165, 5.665, 6.006], [7.711, 6.468, 11.543], [5.89, 4.426, 8.37], [10.462, 2.546, 6.083], [2.137, 4.033, 8.076], [7.879, 7.685, 5.861], [3.394, 4.334, 11.878], [8.198, 4.75, 6.17], [9.816, 9.944, 7.174], [5.176, 10.099, 6.532], [4.969, 8.501, 6.754], [7.59, 0.715, 6.066], [6.624, 2.462, 15.716], [7.151, 6.208, 10.021], [8.616, 7.689, 7.298], [4.755, 3.578, 12.258], [0.613, 4.023, 11.165], [10.362, 7.91, 12.143], [2.608, 6.528, 8.429], [7.976, 3.84, 10.04], [9.007, 10.452, 5.849], [1.933, 3.533, 12.09], [3.488, 4.824, 10.325], [6.429, 0.233, 9.935], [4.91, 10.213, 10.047], [3.49, 7.952, 6.31], [5.179, 8.11, 12.44], [9.242, 6.958, 11.396], [8.922, 1.457, 9.748], [5.441, 1.339, 15.38], [8.546, 9.016, 5.097], [8.136, 2.361, 12.266], [6.987, 0.029, 8.449], [0.841, 7.789, 6.953], [8.214, 6.169, 5.327], [1.482, 3.083, 5.723], [4.569, 7.79, 10.95], [7.853, 9.431, 12.427], [6.249, 7.796, 6.016], [5.566, 3.624, 6.972], [2.324, 5.162, 9.243], [7.248, 5.41, 12.652], [0.827, 0.343, 9.515], [2.477, 4.132, 6.491], [10.492, 2.224, 7.666], [4.43, 1.728, 18.473], [7.409, 10.239, 13.706], [2.676, 9.05, 9.392], [6.961, 7.952, 12.185], [5.664, 2.043, 7.284], [4.088, 3.887, 6.343], [4.992, 8.235, 8.343], [1.146, 9.299, 9.88], [6.736, 4.058, 5.923], [1.014, 5.281, 10.193], [9.41, 3.754, 5.74], [3.517, -0.082, 21.428], [8.697, -0.048, 19.35], [2.104, 5.175, 21.913], [7.788, 6.794, 17.59], [2.294, 8.686, 19.695], [8.725, 1.676, 23.392], [8.727, 8.672, 23.394], [2.337, 5.096, 19.758], [0.989, -0.075, 21.628], [6.24, 3.426, 21.628], [0.667, 8.676, 23.44], [6.102, 8.747, 18.125], [10.021, -0.076, 23.02], [4.904, 4.88, 19.334], [10.044, 0.026, 16.336], [2.105, 8.675, 21.913], [6.747, 3.412, 14.364], [8.726, 5.176, 23.395], [6.533, 8.635, 15.91], [0.641, 1.415, 17.106], [7.738, 1.708, 19.821], [9.081, 8.261, 15.26], [2.892, 3.748, 17.56], [4.803, 8.743, 19.687], [3.848, 6.854, 19.355], [7.576, 6.911, 15.647], [8.768, 6.919, 21.435], [3.475, 8.673, 23.386], [8.769, -0.08, 21.437], [0.666, 1.676, 23.441], [0.233, 6.999, 15.278], [7.531, 8.608, 19.75], [1.206, 5.123, 17.963], [6.241, -0.073, 21.627], [3.516, 3.422, 21.43], [0.988, 3.425, 21.625], [4.768, 6.925, 23.014], [10.003, 8.755, 19.058], [7.357, 8.676, 21.92], [2.103, 1.676, 21.912], [10.063, 1.329, 18.864], [5.914, 1.675, 23.441], [7.544, 5.377, 19.77], [10.456, 6.789, 17.446], [2.495, 6.87, 17.898], [4.768, -0.076, 23.013], [10.021, 3.424, 23.019], [3.56, 3.33, 19.408], [4.482, 9.81, 17.459], [0.99, 6.924, 21.627], [6.242, 6.926, 21.629], [9.152, 3.273, 19.192], [4.768, 3.425, 23.014], [5.915, 5.175, 23.442], [1.551, 8.349, 15.863], [3.969, 2.254, 16.541], [5.28, 6.919, 17.919], [7.355, 1.676, 21.919], [3.474, 1.673, 23.383], [3.475, 5.176, 23.384], [0.668, 5.174, 23.439], [10.021, 6.924, 23.019], [8.992, 5.607, 14.868], [9.007, 6.852, 19.265], [3.518, 6.921, 21.428], [2.384, 1.677, 19.871], [7.564, -0.296, 17.684], [8.766, 3.423, 21.437], [7.356, 5.176, 21.921], [5.915, 8.677, 23.441], [3.498, -0.079, 19.215], [2.116, 1.992, 15.676], [1.364, 5.287, 15.704], [5.825, 3.268, 16.892], [8.164, -0.352, 15.73], [8.042, 1.733, 15.74], [1.93, 0.026, 17.808], [0.237, 3.361, 17.671], [8.825, 3.869, 13.704], [6.057, 5.609, 15.708], [6.434, 5.047, 18.003], [8.068, 3.874, 17.745], [3.181, 5.288, 13.178], [1.194, 8.533, 17.91], [5.669, 1.389, 12.913], [5.033, 6.996, 13.57], [0.556, 7.11, 13.32], [1.889, 3.817, 14.526], [5.242, 4.938, 13.967], [10.504, 3.134, 14.386], [10.166, 5.174, 19.408], [3.955, 3.671, 14.988], [4.784, 9.532, 12.992], [4.007, 8.701, 15.346]]}, "run_times": ["melt and quench of 2 cells with the learned potential PET-MAD, 64 runs (166 atoms): 2,000 to 5,212 s each on 4 vCPUs (AMD EPYC, Intel Xeon).", "r²SCAN relaxation, 128 runs (166 atoms): 101 to 847 s each on 16 vCPUs (AMD EPYC, Intel Xeon).", "HSE06 single point, 4 runs (166 atoms): 490 to 643 s each on 16 vCPUs (AMD EPYC)."]}